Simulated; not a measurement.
{"step": "CoCp2* → Co(cyclo[CCHCHCHCH])(Cp)* + H*", "covered_by": "I*, 6 in the cell, or 3.8 a nm²", "abbreviations": {"Cp": "cyclopentadienyl, C5H5"}, "face": "CoSi(100)", "about": "Part of a network of reactions for the thermal atomic layer deposition of CoSi on itself. The slab was cut from the crystal at rev-vdW-DF2's lattice (a = 4.419 Å), and is 7.5 Å thick, with its lowest 50% of atoms held and Co and Si outermost. In rev-vdW-DF2 it had the lowest surface energy, by only 1 to 3%, of 29 endings of 6 low-index faces that aren't polar, each in its smallest cell, at chemical potentials midway between those of the film's equilibria with its two neighbouring solids. In rev-vdW-DF2's tests of this slab with Cl, CO and an adatom, a finer k-mesh than the energies' moved an energy of adsorption by up to 0.008 eV (0.5%), a wider cell (where the site was the same) by 0.005 eV (0.3%), and more held layers by 0.01 eV (0.7%), where the percentages are of those energies' mean size. The clean slab has no moment in rev-vdW-DF2, but r²SCAN+rVV10 has a magnetic state that is 20 meV an atom lower, which isn't used.", "method": "Plane-wave PAW DFT in our DFT code. rev-vdW-DF2 made the structures and vibrations, from starts that learned potentials proposed, and r²SCAN+rVV10, optB88-vdW and RPBE are single points on those structures. optB88-vdW is close kin to rev-vdW-DF2, so their agreement shows little. RPBE has no dispersion, so it binds large fragments too weakly, to the slab and to each other. A star marks what is adsorbed. Energies are electronic, with no zero-point energy unless they say so. PET-MAD ran with D3 dispersion. The slab is Co64Si64, with its lowest 64 atoms held, in a cell of 1.56 nm² by 27.5 Å, with a dipole correction. Its k-mesh is 2×2 shifted for structures and 2×2 shifted for energies, which are extrapolated from a Gaussian smearing of 0.2 eV. Each energy had a search for lower electronic states. rev-vdW-DF2's also tested for a magnet, and the other methods have spin only where it found one. In a bond or a structure the slab's atoms are marked (s) and the layer's (l), and z is from the slab's highest atom under the layer alone. Atoms count as bonded within 1.22 times the sum of their covalent radii plus 0.1 Å, and hollows of different stacking aren't told apart. Wavenumbers are with the slab held still, so by the reduced mass the stretch of a bond to one of its atoms is too low, by up to about half where that atom is much the lighter. The layer is held still too, so the stretch of a heavy atom's bond to one of its light atoms can be several times too low. The layer's copies are spectators, and whatever the equation names is added to them. Every structure has that same count, which stay whole on the slab but are arranged anew, and its energy is taken against the layer alone, as its own search arranged it, which needn't be the lowest way. What is added can squeeze the spectators into the rest of a small cell, which can cost more than on a wide face at this coverage. Only a metal atom that is added, bare or in a complex, may bond to spectators, and not if one of its ligands is their like. Any other bond to one counts as another species, and so as another step. Whether such a layer would form, or last at a process's temperature, isn't tested here. Each reactant and product is at its lowest found, in a cell of its own with the whole layer. But CoCp2* was sought by landing the free molecule, so a lower form may lie behind a barrier. A path may pass through such a form, and the values still count from the given one.", "the_layer_alone_in_rev-vdW-DF2": {"copies_by_their_bonds": {"I to 1 Co and 1 Si": 6}}, "search": "The learned potential PET-MAD began 18 scans and 40 guesses with the bonds half made, tried tops in 64 further arrangements of the spectators, and refined the lowest. DFT tried 3 of its lowest paths, and a lower one may exist. Moves between sites, of the spectators too, are taken to be faster than the step.", "known_errors": ["Against 15 barriers of small molecules on Ru, Rh, Ir and NiAl, derived from measurements (three are those of functionals that match molecular beams, one of them RPBE), the mean absolute error was 0.41 eV (46% of the mean size) in rev-vdW-DF2, 0.50 (55%) in r²SCAN+rVV10, 0.35 (39%) in optB88-vdW and 0.16 (18%) in RPBE. On average rev-vdW-DF2 put the 7 from the gas 0.56 eV (77%) too low, the 5 splittings on the surface 0.29 eV (31%) too low and the 3 recombinations 0.28 eV (22%) too high. In rev-vdW-DF2, 29 differences between them of over 0.2 eV (0.87 on average) were 58% off, and 86% had the right sign. So rev-vdW-DF2 missed our pass mark (0.2 eV and 25%, with differences under 50% off and 85% right in sign). RPBE met it. Trends between faces are barely tested. No measured case had a halogen, a precursor or a large ligand, or was on Mo or a silicide.", "In all 26 whole reactions that were checked against tabulated enthalpies (of metal halides, carbonyls and RuO₄), all four methods put the way from the gaseous precursor to the film too far uphill, by a mean 1.6 to 1.9 eV a molecule (47% to 57% of the mean size). Their spread doesn't show this error, and how it's shared among the steps is unknown.", "That check is of clean faces. Among spectators only two values were checked, water's binding among O on Ru and CO's barrier to burning among O on Rh (with 0.44 of a layer, against the measured 0.5), and the mean absolute error was 0.18 eV (20% of the mean size) in rev-vdW-DF2, 0.33 (37%) in r²SCAN+rVV10, 0.18 (21%) in optB88-vdW and 0.27 (30%) in RPBE. These are too few for a pass.", "A lower arrangement may exist. A fragment that is no step's reactant has seldom had such a start.", "Of 161 random states and tops on covered faces, a search twice as long from another seed found one lower by over 0.1 eV for 29 (18%), by 1.12 eV at most, and only a higher one for 25. It found one for 1 of the 2 that had none.", "In 14 random cases with no spin in the narrower cells, VASP's r²SCAN+rVV10 gave the saddles' heights over their two ends within 0.008 eV of this program's on average (1.0% of their mean size), and 0.04 eV at worst."], "outcome": "The top is a saddle that was converged on DFT's forces, with a negative curvature along its mode. DFT relaxations from its two sides gave the structures before and after it. Those could stop at 0.05 eV/Å, so either may be a shelf and no true minimum.", "top_above_the_reactants_eV": {"covered": {"rev-vdW-DF2": 0.32, "r²SCAN+rVV10": 0.25, "optB88-vdW": 0.37, "RPBE": 0.35, "range": "0.12 eV, 37% of their mean size (0.12 eV without RPBE)"}, "clean": {"rev-vdW-DF2": 0.2, "r²SCAN+rVV10": 0.09, "optB88-vdW": 0.24, "RPBE": 0.39}}, "top_above_the_free_molecule_eV": {"covered": {"rev-vdW-DF2": -1.91, "r²SCAN+rVV10": -2.02, "optB88-vdW": -1.96, "RPBE": -0.15, "range": "1.87 eV, 124% of their mean size (0.11 eV without RPBE)", "signs": "agree"}, "clean": {"rev-vdW-DF2": -1.21, "r²SCAN+rVV10": -1.25, "optB88-vdW": -1.16, "RPBE": 0.11}}, "rise_of_the_top_from_the_clean_face_eV": {"rev-vdW-DF2": -0.7, "r²SCAN+rVV10": -0.77, "optB88-vdW": -0.8, "RPBE": -0.26, "range": "0.54 eV, 85% of their mean size (0.10 eV without RPBE)", "signs": "agree"}, "rates": {"about": "By transition-state theory, at kT/h over the highest in free energy of the top and the two sides, with no tunnelling, diffusion or count of equivalent paths. Where two fragments meet, a constant is per site, and is to be multiplied by both coverages. The adsorbate's atoms vibrate harmonically on a rigid slab, with imaginary modes and those under 50 cm⁻¹ raised to that, which understates the entropy of what is loosely bound. They leave out the layer's own vibrations and the entropy of its arrangements. The products apart have no energy here, so no rise to them is counted.", "°C": [200, 300, 400], "forward": {"rev-vdW-DF2_zero_point_change_to_the_top_eV": -0.13, "rev-vdW-DF2_prefactor_over_the_top_at_300_°C_per_s": "4.0e+12", "log10_rate_constant_per_s": {"rev-vdW-DF2": [10.5, 10.9, 11.2], "r²SCAN+rVV10": [11.3, 11.6, 11.8], "optB88-vdW": [10.1, 10.6, 10.9], "RPBE": [10.3, 10.7, 11.0], "range": [1.2, 1.0, 0.9], "range_without_RPBE": [1.2, 1.0, 0.9]}}, "from_the_gas": {"about": "Of an ideal gas that is trapped at every collision, and then either leaves or takes this step, on 15 sites a nm². It assumes a free way to where the path begins, which may be a ready hole in the layer, so the real chance may be orders of magnitude lower.", "collisions_per_site_and_s_at_10_Pa": [5900.0, 5300.0, 4900.0], "log10_chance_per_collision_if_the_way_in_is_free": {"rev-vdW-DF2": [0.0, 0.0, 0.0], "r²SCAN+rVV10": [0.0, 0.0, 0.0], "optB88-vdW": [0.0, 0.0, 0.0], "RPBE": [-4.5, -4.7, -4.8], "range": [4.5, 4.7, 4.8], "range_without_RPBE": [0.0, 0.0, 0.0]}}}, "in_rev-vdW-DF2": {"apart": {"CoCp2*": "C to 1 Co (×2)"}, "along_the_path": {"before": {"eV_against_the_top_on_the_structures_mesh": -0.19, "parting_C12–H13_Å": 1.16, "bonded": "C to 1 Co; H to 1 Co"}, "top": {"eV_against_the_top_on_the_structures_mesh": 0.0, "parting_C12–H13_Å": 1.57, "bonded": "C to 1 Co; H to 1 Co"}, "after": {"eV_against_the_top_on_the_structures_mesh": -0.16, "parting_C12–H13_Å": 2.16, "bonded": "C to 1 Co and 1 Si; H to 1 Co and 1 Si"}}, "at_the_top": {"bonds_to_the_slab_Å": {"C12–Co(s)": [1.94], "H13–Co(s)": [1.52]}, "own_bonds_Å": {"Co1–C2": 2.04, "Co1–C4": 2.04, "C2–C4": 1.43, "Co1–C6": 2.04, "C4–C6": 1.43, "Co1–C8": 2.04, "C6–C8": 1.43, "Co1–C10": 2.04, "C2–C10": 1.43, "C8–C10": 1.43, "Co1–C12": 2.12, "Co1–C14": 2.03, "C12–C14": 1.45, "Co1–C16": 2.02, "C14–C16": 1.43, "Co1–C18": 2.02, "C16–C18": 1.43, "Co1–C20": 2.03, "C12–C20": 1.45, "C18–C20": 1.43}, "bader_charge_e": 0.31, "bader_charges_e": {"Co1": 0.71, "C2": -0.09, "C4": -0.09, "C6": -0.09, "C8": -0.09, "C10": -0.09, "C12": -0.24, "C14": -0.12, "C16": -0.09, "C18": -0.09, "C20": -0.1}, "work_function_eV": {"the_layer_alone": 5.19, "with_it": 4.12}, "wavenumbers_cm-1": "724i 37 44 65 72 79 157 164 216 225 320 383 389 419 434 490 518 561 570 580 581 803 813 825 830 832 837 839 850 864 886 904 905 914 993 997 1002 1020 1040 1043 1048 1106 1111 1169 1241 1275 1329 1342 1344 1370 1389 1400 1405 1858 3099 3115 3118 3126 3133 3137 3145 3145 3154", "to_the_nearest_spectators_Å": ["H21–I(l) 2.88", "H15–I(l) 3.08", "H21–I(l) 3.41"], "structure_Å": "Co1 0.00 0.00 3.82; C2 0.80 -1.88 3.79; H3 0.57 -2.64 3.04; C4 0.06 -1.66 5.00; H5 -0.82 -2.22 5.31; C6 0.64 -0.55 5.68; H7 0.29 -0.11 6.61; C8 1.73 -0.07 4.89; H9 2.35 0.80 5.10; C10 1.83 -0.90 3.72; H11 2.54 -0.77 2.90; C12 -0.53 0.61 1.86; H13 0.37 -0.55 1.30; C14 -1.64 0.03 2.62; H15 -2.21 -0.85 2.33; C16 -1.85 0.82 3.80; H17 -2.63 0.64 4.54; C18 -0.85 1.84 3.83; H19 -0.72 2.59 4.61; C20 -0.02 1.68 2.68; H21 0.86 2.28 2.46; Co(s) 0.04 0.23 0.04; I(l) 3.71 2.67 2.41; I(l) -2.84 -3.86 2.37; I(l) 0.34 5.65 2.37"}}, "doubts": ["The barrier to getting through the layer from the gas has no estimate here, and may be what limits this step."], "notes_on_the_results": {"doubts": ["CoCp2* on the clean face has a moment, but r²SCAN+rVV10 would make the whole slab a magnet. So that method ran without spin, and its energy includes rev-vdW-DF2's change with spin, of -0.00 eV."]}, "run_times": ["a search for a fragment's layers with the learned potential PET-MAD (144 atoms): 2,284 s on 16 vCPUs (AMD EPYC).", "anneals by molecular dynamics, and relaxations with a learned potential, and not DFT (134 atoms): 41 s on one shared H100.", "relaxations with a learned potential, and not DFT (134 atoms): 2 s on one shared H100.", "rev-vdW-DF2 relaxation of a slab in our DFT code, 5 runs (134 atoms): 81 to 339 s each on 16 vCPUs (AMD EPYC, Intel Xeon).", "rev-vdW-DF2 single point on a slab in our DFT code, with a search for lower electronic states, 4 runs (134 to 155 atoms): 124 to 4,796 s each on 16 vCPUs (Intel Xeon).", "a search for a fragment's poses with the learned potential PET-MAD (149 atoms): 1,443 s on 16 vCPUs (AMD EPYC).", "a search for a step's saddles with the learned potential PET-MAD, 2 runs (149 to 155 atoms): 1,020 to 1,842 s each on 16 vCPUs (AMD EPYC).", "a search for a fragment's poses among spectators with the learned potential PET-MAD (155 atoms): 706 s on 16 vCPUs (AMD EPYC).", "rev-vdW-DF2 search for a saddle and its ends in our DFT code, with the learned potential PET-MAD choosing the steps (155 atoms): 1,651 s on 16 vCPUs (Intel Xeon).", "r²SCAN+rVV10 single point on a slab in our DFT code, with a search for lower electronic states, 2 runs (134 to 155 atoms): 298 to 644 s each on 16 vCPUs (Intel Xeon).", "optB88-vdW single point on a slab in our DFT code, with a search for lower electronic states, 2 runs (134 to 155 atoms): 65 to 77 s each on 16 vCPUs (AMD EPYC).", "RPBE single point on a slab in our DFT code, with a search for lower electronic states, 2 runs (134 to 155 atoms): 58 to 64 s each on 16 vCPUs (AMD EPYC).", "rev-vdW-DF2 force constants of an adsorbate by finite differences in our DFT code, 4 runs (155 atoms): 1,338 to 3,856 s each on 16 vCPUs (Intel Xeon)."]}